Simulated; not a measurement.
{"formula": "Al4Si", "space_group": "I4/m", "property": "optical response and colour of a metal", "method": {"name": "r²SCAN", "program": "dft", "known_error": "In our tests on 21 metals, its reflectance near 633 nm missed the measured one by 4 percentage points in the median, but by 19 to 28 in copper, TiN and AuAl₂, and in an earlier test by 38 in VN."}, "notes": ["The spectrum is that of independent particles, without local fields or spin–orbit coupling. The free electrons' damping isn't calculated, but taken as 0.1 eV. The transitions between bands are smeared by 0.1 eV, and their lifetimes, which would smooth peaks and dips, are left out.", "A reflectance is a flat surface's at normal incidence, and the colour is that of its mirror reflection in daylight. They and ε are means over polarisations. The film is free-standing and has that mean ε, and the sunlight is AM1.5G. The sphere is far smaller than the wavelength, and a value for a range is a mean over photon energy. The dip is the lowest clear local minimum from 390 to 750 nm, and its place is only rough.", "The lowest plasmon is taken as the first energy at which ε₁ rises through zero with an ε₂ under 2, or under 5 if that zero is sharp."], "values": {"unscreened_plasma_energy_of_free_electrons_eV": 11.48, "polarisation_of_plasmon_and_onset": "none, as they are those of the mean ε", "lowest_plasmon_eV": null, "interband_onset_eV": null, "reflectance_percent": {"450 nm": 89, "550 nm": 88, "633 nm": 87, "650 nm": 86}, "permittivity_at_633_nm": {"ε1": -56, "ε2": 36}, "dip_in_reflectance": {"wavelength_nm": 700, "reflectance_percent": 85}, "interband_ε2": {"0.5 eV": 197, "0.75 eV": 127, "1 eV": 53, "1.25 eV": 32, "1.5 eV": 29, "2 eV": 31, "3 eV": 9.2, "5 eV": 1.8}, "plasmonic_quality_−ε1/ε2_at_633_nm": 1.5, "colour_CIELAB": {"L*": 95, "a*": 0, "b*": -1, "C*": 1}, "sunlight_absorbed_by_an_opaque_piece_percent": 10, "daylight_through_a_10_nm_film_percent": 7, "width_of_hyperbolic_range_eV": 0.0, "absorption_of_a_small_sphere_in_water_um2_per_um3": {"400 to 700 nm": 2.9, "700 to 1350 nm": 0.82}, "mean_interband_ε2_from_800_to_2500_nm": 79}, "structure": {"cell": {"a": 6.294, "c": 3.891}, "sites": [["Al", "8h", 0.2013, 0.4002, 0], ["Si", "2a", 0, 0, 0]], "relaxed_in": "r²SCAN", "starting_structure": "a calculated one from the Alexandria database"}, "ground_state": {"method": "r²SCAN", "program": "dft", "energy_above_hull_meV_per_atom": 119, "magnetic_order": "none"}, "notes_on_the_results": {"notes": ["The free electrons' plasma energy is 11.48 eV (11.5 across c and 11.4 along c). The mean ε₁ doesn't rise through zero between 0.1 and 16 eV, so it has no plasmon there.", "Up to 8 eV, the mean ε₂ of the transitions between bands has a local peak of 42 at 1.8 eV. It is already over 1 at 0.3 eV, the lowest energy that is looked at, so no onset is given.", "At 633 nm, depending on the polarisation, it reflects 88% across c and 85% along c, a contrast of 3 points.", "The absorption of a small sphere of it in water has no strong, clear peak between 0.5 and 5 eV, but rises to 20 μm² per μm³ by 5 eV. The sphere's plasmon needs ε₁ near −3.5 and a small ε₂."]}, "run_times": {"this_property": ["r²SCAN single point with independent-particle optics (5 atoms, 768 k-points, 24 empty bands): 2.1 min on 4 vCPUs (AMD EPYC)."]}}